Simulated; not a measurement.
{"step": "NHN* → N2* + H*", "face": "W(110)", "about": "Part of a network of reactions for the thermal atomic layer deposition of W on itself. The slab was cut from the crystal at rev-vdW-DF2's lattice (a = 3.172 Å), and is 6.7 Å thick, with its lowest 50% of atoms held. In rev-vdW-DF2's tests of this slab with Cl, CO and an adatom, a finer k-mesh than the energies' moved an energy of adsorption by up to 0.04 eV (2.1%), a wider cell (where the site was the same) by 0.010 eV (0.5%), and more held layers by 0.02 eV (0.8%), where the percentages are of those energies' mean size.", "method": "Plane-wave PAW DFT in our DFT code. rev-vdW-DF2 made the structures and vibrations, from starts that learned potentials proposed, and r²SCAN+rVV10, optB88-vdW and RPBE are single points on those structures. optB88-vdW is close kin to rev-vdW-DF2, so their agreement shows little, and RPBE has no dispersion, so it binds large fragments too weakly. A star marks what is adsorbed. Each fragment is alone in its cell on a clean face, where a film that grows is crowded and rough. Energies are electronic, with no zero-point energy unless they say so. The slab is W64, with its lowest 32 atoms held, in a cell of 1.14 nm² by 22.5 Å, with a dipole correction. Its k-mesh is 3×3 for structures and 3×3 for energies, which are extrapolated from a Gaussian smearing of 0.2 eV. Each energy had a search for lower electronic states. rev-vdW-DF2's also tested for a magnet, and the other methods have spin only where it found one. Wavenumbers are with the slab held still, so by the reduced mass the stretch of a bond to one of its atoms is too low, by up to about half where that atom is much the lighter. Reactants and products are each at their lowest found, and apart, from runs that aren't among those timed here. Atoms count as bonded within 1.22 times the sum of their covalent radii plus 0.1 Å, and hollows of different stacking aren't told apart.", "search": "The learned potential PET-MAD began 18 scans and 40 guesses with the bonds half made, and refined the lowest, which it also tried at 24 other places. Another learned potential climbed from 32 copies of the lowest tops. DFT tried 2 of the lowest paths, and a lower one may exist. Moves between sites and conformers are taken to be faster than the step. One calculator jumped between all these structures, which is the likely cause of any warning on its trajectory's energy.", "known_errors": ["Against 15 barriers of small molecules on Ru, Rh, Ir and NiAl, derived from measurements (three are those of functionals that match molecular beams, one of them RPBE), the mean absolute error was 0.41 eV (46% of the mean size) in rev-vdW-DF2, 0.50 (55%) in r²SCAN+rVV10, 0.35 (39%) in optB88-vdW and 0.16 (18%) in RPBE. On average rev-vdW-DF2 put the 7 from the gas 0.56 eV (77%) too low, the 5 splittings on the surface 0.29 eV (31%) too low and the 3 recombinations 0.28 eV (22%) too high. In rev-vdW-DF2, 29 differences between them of over 0.2 eV (0.87 on average) were 58% off, and 86% had the right sign. So rev-vdW-DF2 missed our pass mark (0.2 eV and 25%, with differences under 50% off and 85% right in sign). RPBE met it. Trends between faces are barely tested. No measured case had a halogen, a precursor or a large ligand, or was on Mo or a silicide.", "A random 162 steps were searched again on PET-MAD alone, about three times as hard and from another seed. In rev-vdW-DF2 its top was over 0.1 eV lower (about 14% of a typical barrier) in 24, and that much higher in 11. Only 10 of the lower ones were converged saddles that lead to the products, and those were at most 0.5 eV lower.", "As a test of the program alone, VASP made r²SCAN+rVV10 single points on the same structures for 1099 steps of smaller fragments without spin. Its barriers differed from our DFT code's by a mean 0.004 eV (0.6% of their mean size), and by at most 0.03."], "outcome": "The top is a saddle that was converged on DFT's forces, with a negative curvature along its mode. DFT relaxations from its two sides gave the structures before and after it. Those could stop at 0.05 eV/Å, so either may be a shelf and no true minimum.", "top_above_the_reactants_eV": {"rev-vdW-DF2": 1.19, "r²SCAN+rVV10": 1.24, "optB88-vdW": 1.25, "RPBE": 1.2, "range": "0.06 eV, 5% of their mean size (0.06 eV without RPBE)"}, "reaction_energy_eV": {"rev-vdW-DF2": -0.36, "r²SCAN+rVV10": -0.54, "optB88-vdW": -0.29, "RPBE": -0.37, "range": "0.25 eV, 64% of their mean size (0.25 eV without RPBE)", "signs": "agree"}, "rates": {"about": "By transition-state theory, at kT/h over the highest in free energy of the top and the two sides, with no tunnelling, diffusion or count of equivalent paths. Where two fragments meet, a constant is per site, and is to be multiplied by both coverages. The adsorbate's atoms vibrate harmonically on a rigid slab, with imaginary modes and those under 50 cm⁻¹ raised to that, which understates the entropy of what is loosely bound.", "°C": [200, 300, 400], "forward": {"rev-vdW-DF2_zero_point_change_to_the_top_eV": -0.19, "rev-vdW-DF2_prefactor_over_the_top_at_300_°C_per_s": "1.3e+13", "log10_rate_constant_per_s": {"rev-vdW-DF2": [2.4, 4.3, 5.7], "r²SCAN+rVV10": [1.9, 3.9, 5.4], "optB88-vdW": [1.8, 3.9, 5.3], "RPBE": [2.3, 4.3, 5.6], "range": [0.6, 0.4, 0.4], "range_without_RPBE": [0.6, 0.4, 0.4]}}, "backward": {"rev-vdW-DF2_zero_point_change_to_the_top_eV": -0.04, "rev-vdW-DF2_prefactor_over_the_top_at_300_°C_per_s": "7.8e+12", "log10_rate_constant_per_s": {"rev-vdW-DF2": [-3.2, -0.4, 1.6], "r²SCAN+rVV10": [-5.6, -2.4, 0.0], "optB88-vdW": [-3.1, -0.3, 1.7], "RPBE": [-3.5, -0.6, 1.5], "range": [2.5, 2.1, 1.7], "range_without_RPBE": [2.5, 2.1, 1.7]}}}, "in_rev-vdW-DF2": {"apart": {"NHN*": "N to 3 W; N to 2 W", "H*": "H to 3 W", "N2*": "N to 3 W (×2)"}, "along_the_path": {"before": {"eV_against_the_top_on_the_structures_mesh": -1.19, "parting_N2–H3_Å": 1.03, "bonded": "N to 3 W; N to 2 W"}, "top": {"eV_against_the_top_on_the_structures_mesh": 0.0, "parting_N2–H3_Å": 1.45, "bonded": "N to 3 W; N to 2 W; H to 1 W"}, "after": {"eV_against_the_top_on_the_structures_mesh": -1.48, "parting_N2–H3_Å": 3.27, "bonded": "N to 3 W (×2); H to 3 W"}}, "at_the_top": {"bonds_to_the_slab_Å": {"N1–W(s)": [2.09, 2.09, 2.28], "N2–W(s)": [2.14, 2.17], "H3–W(s)": [1.87]}, "own_bonds_Å": {"N1–N2": 1.39}, "bader_charge_e": -1.51, "bader_charges_e": {"N1": -0.86, "N2": -0.64, "H3": -0.01}, "work_function_eV": {"clean": 5.02, "with_it": 5.07}, "d_band_centre_of_the_bonded_atoms_when_clean_eV": 0.0, "largest_move_of_a_slab_atom_Å": 0.12, "wavenumbers_cm-1": "1282i 234 324 393 431 434 581 892 1494", "structure_Å": "N1 0.00 0.00 1.28; N2 -0.76 1.13 1.53; H3 0.00 2.36 1.70; W(s) -1.34 -0.95 0.00; W(s) 1.47 -0.87 0.09; W(s) 0.60 1.80 0.02; W(s) -2.24 1.70 0.05"}}, "run_times": ["a search for a fragment's poses with the learned potential PET-MAD (67 atoms): 94 s on 16 vCPUs (AMD EPYC).", "a search for a step's saddles with the learned potential PET-MAD (67 atoms): 361 s on 16 vCPUs (Intel Xeon).", "rev-vdW-DF2 search for a saddle and its ends in our DFT code, with the learned potential PET-MAD choosing the steps (67 atoms): 2,929 s on 16 vCPUs (Intel Xeon).", "rev-vdW-DF2 relaxation of a slab in our DFT code (64 atoms): 78 s on 16 vCPUs (Intel Xeon).", "rev-vdW-DF2 single point on a slab in our DFT code, with a search for lower electronic states, 3 runs (64 to 67 atoms): 35 to 337 s each on 16 vCPUs (AMD EPYC).", "r²SCAN+rVV10 single point on a slab in our DFT code, with a search for lower electronic states, 2 runs (64 to 67 atoms): 186 to 196 s each on 16 vCPUs (AMD EPYC, Intel Xeon).", "optB88-vdW single point on a slab in our DFT code, with a search for lower electronic states, 2 runs (64 to 67 atoms): 75 to 98 s each on 16 vCPUs (AMD EPYC, Intel Xeon).", "RPBE single point on a slab in our DFT code, with a search for lower electronic states, 2 runs (64 to 67 atoms): 36 to 72 s each on 16 vCPUs (AMD EPYC, Intel Xeon).", "searches for saddles and their ends with a learned potential, and not DFT (67 atoms): 8 s on one shared H100.", "rev-vdW-DF2 force constants of an adsorbate by finite differences in our DFT code (67 atoms): 1,197 s on 16 vCPUs (Intel Xeon)."]}